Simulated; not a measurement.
{"formula": "La3Mo4O16F", "space_group": "P-1", "property": "orbital make-up of the electronic states", "method": {"name": "r²SCAN, with Löwdin's projections of the states", "program": "our DFT code", "known_error": "In our tests on 61 crystals, our DFT code and VASP agreed within 0.05 eV on a centre and 1 point on a share nine times in ten, but another choice of orbitals often changes a share by 10 to 60% of itself, and typically moves a centre by 0.1 eV, or by 0.3 for an early metal's d and 0.7 for a metal's p."}, "notes": ["Our DFT code projects the states on free atoms' orbitals, made orthogonal by Löwdin's method, and our own script averages over energy, so counts and shares are approximate.", "A shell's centre is the mean energy of the middle 80% of its filled states, over all its element's atoms, and its marks are the means around their 10% and 90% points. Its count includes its share of the bonds, so a formally empty shell has one too.", "What a shell has below the lowest energy that is counted, as in the 2s bands of N, O and F, is left out, so its count can be short.", "Energies are from the valence-band top, and states are counted down to −12 eV. A shell may have gaps between its marks, so its centre is a mean and needn't be a level. Weight in a distant band can pull a mark far out, and the centre too.", "The shares of the highest filled and the lowest empty state are means over any states that are degenerate with them. Those within 0.3 eV can differ, since a flatter band nearby can outweigh that state.", "The rest of the states lies in shells that aren't named, such as most elements' outer s, or in no orbital, as between the atoms. Most metals' empty p shells aren't projected on, so their neighbours' counts and shares take in part of that weight.", "The d shell of La is wide enough to take in part of the neighbours' states, so its weight in the filled states can be too high.", "The f shell of La is empty in the free atom, so its count is mixed in from other states, and its weight in the filled states depends much on the projection.", "r²SCAN puts the empty f levels of La too low, so their share of the lowest empty states can be too high.", "The remaining notes are on the crystal's structure and ground state.", "In a wide-gap oxide of Ti, V, Nb, Ta, Mo or W, the gap in r²SCAN is typically 0 to 15% below the measured edge of absorption, by our tests."], "values": {"filled_shells": {"La 5d": {"electrons_per_atom": 1.0, "centre_eV": -2.84, "lower_mark_eV": -4.2, "upper_mark_eV": -1.0}, "La 4f": {"electrons_per_atom": 0.2, "centre_eV": -1.83, "lower_mark_eV": -3.6, "upper_mark_eV": -0.5}, "Mo 4d": {"electrons_per_atom": 3.4, "centre_eV": -3.57, "lower_mark_eV": -4.2, "upper_mark_eV": -2.6}, "O 2p": {"electrons_per_atom": 4.7, "centre_eV": -1.84, "lower_mark_eV": -3.9, "upper_mark_eV": -0.4}, "F 2p": {"electrons_per_atom": 5.5, "centre_eV": -2.9, "lower_mark_eV": -3.9, "upper_mark_eV": -1.7}}, "shares_within_0.3_eV_of_the_valence_band_top_percent": {"O 2p": 96, "La 5d": 1, "the rest": 2}, "shares_within_0.3_eV_of_the_conduction_band_bottom_percent": {"Mo 4d": 55, "O 2p": 28, "La 5d": 7, "La 4f": 5, "the rest": 5}, "shares_of_the_highest_filled_state_percent": {"O 2p": 97, "the rest": 2}, "shares_of_the_lowest_empty_state_percent": {"Mo 4d": 55, "O 2p": 26, "La 5d": 9, "La 4f": 5, "the rest": 5}}, "structure": {"cell": {"a": 7.255, "b": 7.461, "c": 14.74, "alpha": 102.36, "beta": 101.33, "gamma": 100.24}, "sites": [["La", "2i", 0.1085, 0.1643, 0.2389], ["La", "2i", 0.2162, 0.7206, 0.3774], ["La", "2i", 0.2797, 0.6555, 0.1052], ["Mo", "2i", 0.1603, 0.4255, 0.8309], ["Mo", "2i", 0.2286, 0.2598, 0.4883], ["Mo", "2i", 0.3089, 0.0918, 0.015], ["Mo", "2i", 0.4003, 0.9246, 0.6715], ["O", "2i", 0.0291, 0.7859, 0.2139], ["O", "2i", 0.0697, 0.2275, 0.5616], ["O", "2i", 0.0915, 0.5448, 0.9321], ["O", "2i", 0.1249, 0.543, 0.7412], ["O", "2i", 0.1429, 0.9613, 0.9081], ["O", "2i", 0.164, 0.4168, 0.4186], ["O", "2i", 0.191, 0.9176, 0.7151], ["O", "2i", 0.2086, 0.0572, 0.3921], ["O", "2i", 0.24, 0.3051, 0.0436], ["O", "2i", 0.2631, 0.9957, 0.1141], ["O", "2i", 0.3346, 0.8928, 0.5466], ["O", "2i", 0.3951, 0.388, 0.8611], ["O", "2i", 0.4349, 0.8498, 0.2765], ["O", "2i", 0.4505, 0.8272, 0.0001], ["O", "2i", 0.4635, 0.3375, 0.5595], ["O", "2i", 0.4752, 0.2444, 0.3], ["F", "2i", 0.2317, 0.4854, 0.2309]], "relaxed_in": "r²SCAN", "starting_structure": "a calculated one from the Materials Project"}, "ground_state": {"method": "r²SCAN", "program": "our DFT code", "energy_above_hull_meV_per_atom": 8, "magnetic_order": "none"}, "run_times": {"this_property": ["Our DFT code, r²SCAN single point with density of states (48 atoms, 48 k-points, 256-point k-mesh for the density of states): 4.9 min on 16 vCPUs (AMD EPYC)."]}}